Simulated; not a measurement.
{"property": "capture of carriers at a defect's level", "host": "4H-SiC", "formula": "SiC", "space_group": "P6_3mc", "defect": "C on a site of Si next to N on a site of C", "symbol": "C_Si–N_C", "level": "(+1/0)", "lies_on": "the hexagonal site of C and the quasi-cubic site of Si", "series": ["Capture at the levels of C_Si–N_C in 4H-SiC", "Capture at the (+1/0) level of C_Si in 4H-SiC, alone and with a neighbouring defect", "Capture at the (+1/0) level of N_C in 4H-SiC, alone and with a neighbouring defect"], "method": "Every value is calculated by DFT, and not measured, in our plane-wave PAW DFT code. Each is under its method's name: the screened hybrid HSE06; DD-r²SCAN, which is r²SCAN with a share of 1/ε∞ = 0.151 of unscreened exact exchange; the middle-range hybrid HISS; or plain r²SCAN, whose gap is too narrow. The cell has 160 sites, on r²SCAN's lattice, with a shifted 2×2×2 k-mesh and smooth cutoffs centred on 480 eV (HSE06 and HISS) and 510 eV (DD-r²SCAN and r²SCAN). Each charge's start came from a search of many sites, shapes and spins in r²SCAN and HSE06, on an earlier build. HSE06 relaxed those starts. To find two states that a downhill path joins, one charge's structure is then given the other charge and relaxed. Each method relaxed both states at those spins, and followed each along the line through the minima, with closed shells kept unpolarised. Lower electronic states were searched for at both minima's structures, and not at the other points. The points take a looser SCF tolerance than the default, which moved a test's energy by under 0.2 meV. Where the carrier leaves its orbital on the defect, the difference of the two curves is extended as a straight line. Levels have Kumagai and Oba's correction (Phys. Rev. B 89, 195205), and count from that method's own band edges. The ions beyond the cell are added, as a second vibration that a point charge displaces, to the relaxation energies, Huang–Rhys factors, light, barriers and cross-sections. Cross-sections follow Alkauskas, Yan and Van de Walle (Phys. Rev. B 90, 075202), on each method's anharmonic curves. All take HSE06's electron–phonon coupling with the bands within 26 meV of the edge, uncorrected for the cell's charge, and a point charge's Sommerfeld factor at HSE06's harmonic mean mass. That analysis is by our own code. There is no spin–orbit coupling, dispersion term, vibrational entropy or narrowing of the gap by vibrations.", "lab_check": {"result": "This kind missed most of the marks that were set before it was compared with measurements. Only its levels passed. The figures are HSE06's, mostly for Si, Ge and GaN, and no gate oxide or silicon nitride was checked.", "levels": "Passed in HSE06 and DD-r²SCAN, and missed in the other two. 55 of 57 were found, and missed by 0.13 eV on average (10% of the gap), and by up to 0.67. DD-r²SCAN's missed by 0.13, HISS's by 0.18 and r²SCAN's by 0.28. Differences within a host missed by 0.14 eV, which is 90% of their mean size, though those over 0.2 eV had the right sign in 93% of pairs. The only three in oxides (Ga₂O₃ and ZnO) were all about 0.4 eV too shallow (34 to 71% of their depth). HSE06's gaps of GaN and AlN are 8% too narrow, and the other hybrids' 5 to 16% too wide. Oxides' gaps may be further off.", "relaxation_energies": "Missed. 20 were too large by 0.17 eV on average (53% of the measured mean), as an offset and not a factor, and the other hybrids' were larger still. In GaN about 0.07 eV of that comes from how the measured ones are defined. Changes within a host were good to 28%, and those over 0.1 eV had the right sign in 96% of pairs. Ten phonon energies were 37% too low, largely as they leave out the ions beyond the cell.", "light": "Missed. All 16 energies were too low, by 0.45 eV on average (17%; DD-r²SCAN's missed by 12% and HISS's by 11%) and by up to 1.3 in ZnO, though changes over 0.2 eV within a host all had the right sign. Ten widths in GaN were within 11% on average, but their order was unreliable.", "cross_sections": "Missed badly. 30 of 44 got a value. The 16 that release under three times their relaxation energy were off by a median factor of 10, and by up to 10⁵. The other 14 were off by a median factor of about 6,000, and by up to 10¹⁰ or more, nearly all too low, as were all 7 at attractive centres.", "barriers": "Missed. The cross-sections' own had a value for only 11, which missed by 0.02 eV on average, or as much as their size. Of the 16 classical barriers on the curves, 8 were under 0.1 eV, and the rest were 0.12 to 2.3 eV. So a high barrier or a small cross-section here doesn't show that the real capture is slow."}, "known_error": "A random sample, of 69 levels of 25 defects, was repeated in HSE06 in a cell about twice as large, at one k-point. In gaps over 2 eV the levels moved by 0.3% of the gap on average, the relaxation energies by 1.5% of their mean and the barriers by 5% of theirs. In narrower gaps those were 1.3%, 7% and 27%, the last mostly in a few cases. Cross-sections typically moved under twofold, but at worst by over 10⁵ (in Ge). By the later, fuller set of those repeats, about one in nine distances between the minima, and one in seven Huang–Rhys factors, moved by 10% or more. Searching 26 crossings in all coordinates changed their barriers by about 20% of their mean, and lowered 5 by over 0.1 eV. In a small cell, VASP's HSE06 repeated 172 sums of the two relaxation energies to 0.3% of their mean in the wider gaps, and to 0.5% in the narrower. In one more it ended in another electronic state, and was 55% higher. A barrier that rests on an extended curve is rough. Searching 61 defects again, with three times the random moves, found a lower state at 7 of their 183 stable charges (4%).", "definitions": "Q is the mass-weighted distance along the straight line from the higher charge's minimum (x = 0) to the lower's (x = 1). A charge's relaxation energy is its energy at the other's structure above its own minimum. Its phonon energy is from the cell's curvature along Q about that minimum, and its Huang–Rhys factor counts the phonons in its relaxation. A barrier on the curves is the least classical energy at which the two states meet, with the carrier at its band's edge. Tunnelling or a crossing off the line can make a real activation energy far lower, and a repulsive centre's field adds to it. Marcus's is (released − λ)²/4λ, for the mean relaxation energy λ, where the two are within twofold. A capture is inverted if it releases more than the final charge's relaxation energy. Light's energies are vertical ones, between the level and that band's edge. They're given where they lie in the gap and both charges keep the carrier on the defect, and don't show that it glows. A width is at half height, for a Gaussian. It takes one vibration along the line for all those in the cell, and so is narrower than they would give wherever soft and stiff ones both take part. A cross-section is for direct capture by many phonons alone, into one final structure, and is the coefficient over √(3kT/m), with the density-of-states mass. It leaves out capture through excited or hydrogen-like states, other vibrations, Auger capture and light, so a real one can be far larger. The carrier is taken to be in its band, though many oxides trap holes by themselves. A host's atom between the sites, with an empty site beside it, has sometimes just swung aside by about 1 Å, with its bonds whole. A small v is a vacancy.", "band_gap_eV": {"HSE06": 3.14, "DD-r²SCAN": 3.5, "HISS": 3.68, "r²SCAN": 2.61}, "level_above_valence_band_eV": {"HSE06": 1.78, "DD-r²SCAN": 1.82, "HISS": 1.96, "r²SCAN": 1.37}, "distance_between_the_minima_u½Å": {"HSE06": 0.61, "DD-r²SCAN": 0.62, "HISS": 0.63, "r²SCAN": 0.6}, "longest_move_of_an_atom_Å": {"HSE06": 0.06, "DD-r²SCAN": 0.06, "HISS": 0.06, "r²SCAN": 0.06}, "part_of_each_relaxation_energy_from_ions_beyond_the_cell_eV": 0.09, "states": [{"charge": 1, "net_spin_μB": 0, "structure_in_HSE06": "One C lies 0.48 Å from a 4-fold site of Si, with 3 C at 1.52 to 1.53 Å. One N lies on a 4-fold site of C, with 3 Si at 1.78 Å. Those two atoms are 2.64 Å apart.", "relaxation_energy_eV": {"HSE06": 0.38, "DD-r²SCAN": 0.39, "HISS": 0.42, "r²SCAN": 0.36}, "phonon_energy_meV": {"HSE06": 80, "DD-r²SCAN": 82, "HISS": 84, "r²SCAN": 79}, "Huang_Rhys_factor": {"HSE06": 4.3, "DD-r²SCAN": 4.5, "HISS": 4.7, "r²SCAN": 4.2}}, {"charge": 0, "net_spin_μB": 1, "structure_in_HSE06": "One C lies 0.54 Å from a 4-fold site of Si, with 3 C at 1.57 Å. One N lies 0.33 Å from a 4-fold site of C, with 3 Si at 1.77 Å. Those two atoms are 2.75 Å apart.", "relaxation_energy_eV": {"HSE06": 0.36, "DD-r²SCAN": 0.38, "HISS": 0.4, "r²SCAN": 0.34}, "phonon_energy_meV": {"HSE06": 78, "DD-r²SCAN": 80, "HISS": 82, "r²SCAN": 77}, "Huang_Rhys_factor": {"HSE06": 4.2, "DD-r²SCAN": 4.4, "HISS": 4.6, "r²SCAN": 4.0}}], "electron_capture": {"reaction": "C_Si–N_C(+1) + e⁻ → C_Si–N_C(0)", "centre": "attractive", "energy_released_eV": {"HSE06": 1.36, "DD-r²SCAN": 1.68, "HISS": 1.72, "r²SCAN": 1.23}, "Marcus's_barrier_eV": {"HSE06": 0.67, "DD-r²SCAN": 1.09, "HISS": 1.04, "r²SCAN": 0.55}, "emitted_light_eV": {"HSE06": 1.0, "DD-r²SCAN": 1.3, "HISS": 1.32, "r²SCAN": 0.89}, "its_width_at_0_K_eV": {"HSE06": 0.41, "DD-r²SCAN": 0.43, "HISS": 0.44, "r²SCAN": 0.4}, "absorbed_light_that_frees_the_carrier_eV": {"HSE06": 1.74, "DD-r²SCAN": 2.07, "HISS": 2.14, "r²SCAN": 1.59}, "doubts_on_the_cross_section": "In HSE06 the capture releases over three times its relaxation energy, where one vibration gives far too little, and other routes usually take over. An attractive centre often captures much faster through its hydrogen-like states.", "direct_multiphonon_cross_section_at_300_K_cm²": {"HSE06": 8.8e-19, "DD-r²SCAN": 1.4e-20, "HISS": 2.2e-20, "r²SCAN": 3.5e-18}, "its_range_among_the_hybrids_in_decades": 1.8, "in_HSE06": {"coupling_eV_per_u½Å": 0.023, "coupling_taken_at": "C_Si–N_C(0)", "Sommerfeld_factor_at_300_K": 9.5, "coefficient_at_300_K_cm³_per_s": 1.7e-11, "cross_section_cm²": {"150 K": 1.4e-18, "450 K": 1e-18}, "its_activation_energy_near_300_K_eV": 0.0}}, "hole_capture": {"reaction": "C_Si–N_C(0) + h⁺ → C_Si–N_C(+1)", "centre": "neutral", "energy_released_eV": {"HSE06": 1.78, "DD-r²SCAN": 1.82, "HISS": 1.96, "r²SCAN": 1.37}, "Marcus's_barrier_eV": {"HSE06": 1.34, "DD-r²SCAN": 1.34, "HISS": 1.47, "r²SCAN": 0.74}, "emitted_light_eV": {"HSE06": 1.4, "DD-r²SCAN": 1.43, "HISS": 1.54, "r²SCAN": 1.01}, "its_width_at_0_K_eV": {"HSE06": 0.44, "DD-r²SCAN": 0.45, "HISS": 0.46, "r²SCAN": 0.42}, "absorbed_light_that_frees_the_carrier_eV": {"HSE06": 2.14, "DD-r²SCAN": 2.2, "HISS": 2.37, "r²SCAN": 1.72}, "doubts_on_the_cross_section": "In HSE06 the capture releases over three times its relaxation energy, where one vibration gives far too little, and other routes usually take over.", "direct_multiphonon_cross_section_at_300_K_cm²": {"HSE06": 1.5e-21, "DD-r²SCAN": 1.1e-21, "HISS": 3.6e-22, "r²SCAN": 2.6e-19}, "its_range_among_the_hybrids_in_decades": 0.6, "in_HSE06": {"coupling_eV_per_u½Å": 0.021, "coupling_taken_at": "C_Si–N_C(+1)", "Sommerfeld_factor_at_300_K": 1.0, "coefficient_at_300_K_cm³_per_s": 1.4e-14, "cross_section_cm²": {"150 K": 1.4e-21, "450 K": 3e-21}, "its_activation_energy_near_300_K_eV": 0.02}}, "agreement_between_methods": {"the_level_lies": {"in the gap's upper half": "HSE06, DD-r²SCAN, HISS and r²SCAN"}, "the_lower_barrier_on_the_curves_is": {"the electron's": "HSE06 and HISS", "the hole's": "DD-r²SCAN", "neither, within 0.05 eV or both too high": "r²SCAN"}, "the_electron's_capture_is": {"inverted": "HSE06, DD-r²SCAN, HISS and r²SCAN"}, "the_hole's_capture_is": {"inverted": "HSE06, DD-r²SCAN, HISS and r²SCAN"}, "range_of_λ_among_the_hybrids_as_percent_of_its_mean": 11}, "atoms_in_HSE06": {"orbital_that_takes_the_carrier": "By Löwdin's projections at x = 0.5 and one k-point, which can make like atoms differ, it has 50% on C1 (mostly p), and 3% on the half of the atoms that is furthest from the defect.", "bonds_and_near_distances_that_change_most_Å_from_+1_to_0": ["Si4–C2 1.961 → 1.902", "Si5–C3 1.961 → 1.903", "C4–Si6 1.962 → 1.905", "C2–C1 1.523 → 1.567", "C3–C1 1.523 → 1.568", "C4–C1 1.527 → 1.565"], "columns": "atom | place at x = 0, in Å from the defect's middle | move to x = 1, in Å | moments at x = 0 and 1, in μB | Bader charges likewise", "nearest_atoms": ["C1 | -1.08 -0.62 0.45 | -0.05 -0.03 0.03 | 0.00 0.47 | 0.06 -0.05", "N1 | 1.08 0.62 -0.45 | 0.04 0.02 -0.01 | 0.00 0.02 | -2.32 -2.35", "C2 | -2.06 0.33 -0.23 | -0.05 0.02 -0.01 | 0.00 0.04 | -1.89 -2.05", "C3 | -0.75 -1.95 -0.23 | -0.01 -0.05 -0.01 | 0.00 0.04 | -1.89 -2.05", "C4 | -0.75 -0.43 1.93 | -0.01 -0.01 0.05 | 0.00 0.04 | -1.91 -2.06", "Si1 | 0.90 0.52 -2.21 | 0.00 0.00 0.00 | 0.00 0.00 | 2.94 2.94", "Si2 | 2.41 -0.35 0.24 | 0.00 0.00 0.00 | 0.00 0.00 | 2.94 2.94", "Si3 | 0.90 2.26 0.24 | 0.00 0.00 0.00 | 0.00 0.00 | 2.94 2.94", "Si4 | -3.79 -0.44 0.31 | 0.02 0.01 -0.01 | 0.00 0.04 | 2.83 2.85", "Si5 | -2.27 -3.06 0.31 | 0.02 0.01 -0.01 | 0.00 0.04 | 2.83 2.85", "Si6 | -2.28 -1.31 2.79 | 0.02 0.01 0.00 | 0.00 0.04 | 2.82 2.83"]}, "curves_in_HSE06": {"columns": "x | Q in u½Å | the cell's energy in eV above its own minimum, of C_Si–N_C(+1) | of C_Si–N_C(0). Brackets mark a point that the curve leaves out, as one charge's electrons are changing their state there or before it, and a dash one that wasn't obtained.", "points": ["-2.98 | -1.83 | 2.601 | (4.025)", "-2.19 | -1.34 | 1.401 | 2.676", "-1.44 | -0.88 | 0.601 | 1.577", "-0.69 | -0.43 | 0.140 | 0.771", "0.00 | 0.00 | 0.000 | 0.271", "0.25 | 0.15 | 0.018 | 0.153", "0.50 | 0.31 | 0.073 | 0.068", "0.75 | 0.46 | 0.163 | 0.017", "1.00 | 0.61 | 0.290 | 0.000", "1.72 | 1.05 | 0.851 | 0.142", "2.47 | 1.51 | 1.757 | 0.604", "3.23 | 1.98 | 2.993 | 1.405", "4.02 | 2.46 | 4.611 | 2.606"]}, "host_crystal": {"primitive_cell_Å": ["3.0779 0.0000 0.0000", "-1.5390 2.6655 0.0000", "0.0000 0.0000 10.0772"], "supercell_matrix": [[0, 4, 0], [2, -1, -1], [-5, -2, 0]], "nearest_image_Å": 12.3, "means_over_directions_in_r²SCAN": {"optical_permittivity": 6.64, "static_permittivity": 10.0, "mean_longitudinal_optical_phonon_meV": 121}, "masses_of_one_band_and_valley_in_HSE06": {"electron": {"density_of_states": 0.35, "harmonic_mean": 0.34}, "hole": {"density_of_states": 1.6, "harmonic_mean": 0.68}}}, "run_times": ["HSE06 relaxation and search for lower electronic states in our DFT code, 3 runs (160 atoms): 22 to 28 s each on one H100.", "HSE06 in our DFT code: both charges' relaxations, the points of both curves, and the searches for lower electronic states (160 atoms): 214 s on one H100.", "HSE06 relaxation of the perfect supercell, and band edges in the primitive cell, in our DFT code (160 atoms): 14 s on one H200.", "HSE06 electron–phonon couplings with the band edges in our DFT code (160 atoms): 130 s on one H100.", "DD-r²SCAN in our DFT code: both charges' relaxations, the points of both curves, and the searches for lower electronic states (160 atoms): 261 s on one H100.", "DD-r²SCAN relaxation of the perfect supercell, and band edges in the primitive cell, in our DFT code (160 atoms): 15 s on one H200.", "HISS in our DFT code: both charges' relaxations, the points of both curves, and the searches for lower electronic states (160 atoms): 230 s on one H100.", "HISS relaxation of the perfect supercell, and band edges in the primitive cell, in our DFT code (160 atoms): 38 s on one H200.", "r²SCAN in our DFT code: both charges' relaxations, the points of both curves, and the searches for lower electronic states (160 atoms): 1,228 s on 32 vCPUs (AMD EPYC 9755).", "r²SCAN relaxation of the perfect supercell, and band edges in the primitive cell, in our DFT code (160 atoms): 17 s on 32 vCPUs (AMD EPYC)."]}